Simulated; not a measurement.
{"material": "amorphous In₈₅Si₈Ga₇ oxide", "family": "amorphous oxide semiconductors", "design": {"base": "In", "second": "Si", "second_percent": 8, "third": "Ga", "third_percent": 7, "fourth": null, "fourth_percent": 0}, "nominal_atomic_percent": {"Ga": 2.76, "In": 33.46, "O": 60.63, "Si": 3.15}, "method": "One cell of this glass, which learned potentials quenched from the melt and DFT then relaxed. One cell's values scatter about the glass's. Springs kept the hot anions from pairing. So fast a quench leaves more disorder than a real glass has, and the composition may really crystallise or unmix. VASP then calculated the cells in r²SCAN+rVV10 at one k-point, without spin. A cell counts as relaxed if no force is over 0.15 eV/Å. A learned potential proposes how the ions follow a strain or a field, and directions in which it slides are pinned. That can leave one cell's modulus a fifth too high. The moduli are Voigt's averages, an upper bound. Neighbours are counted within 1.32 times the cation's usual distance to its three nearest anions, and their means are over the cations. The mean bond length averages each kind of bond's median. The formation energy is from the elements' crystals and molecules, whose runs had their own cutoff and k-meshes, with no correction. The electrons' responses are plain r²SCAN's. ε∞ is from our DFT code, by perturbation theory on a 3×3×3 mesh, with the cells as VASP had relaxed them. The ions' part of κ is VASP's, with Born charges from a finite field at one k-point. The spectrum is VASP's, of independent electrons on a 3×3×3 mesh, with the empty bands raised by HSE06's shift. Tauc's line is fitted where α is 30,000 to 200,000 per cm, and no gap is given where it ends well below the cells' lowest transitions. The index is at 633 nm, from our DFT code's ε∞, with that spectrum's dispersion.", "check_against_measurements": {"summary": "Against measurements on dense films and bulk glasses of oxides and oxynitrides, this method's mean error, and its root-mean-square error in a change, were: density 1% low and 5% (45 cases); Young's modulus 18% low and 21% (29 cases); index 1% high and 3% (34 cases); dielectric constant κ 3% low and 37% (76 cases); Tauc gap 13% low and 23% (31 cases, and 1 with no value). Over amorphous materials of all sorts, they were 1% high and 2% for 50 bond lengths, and 1% high and 13% for 53 coordination numbers. No formation energy or thermal conductivity was compared. Those cases had ε∞ from VASP's finite field at one k-point, so the index and κ with our DFT code's ε∞ haven't been compared with measurements.", "properties": {"density": {"bar": "met", "least_change_taken_as_resolved": "12%"}, "Young's modulus": {"bar": "missed, with an error in a change of 21% (23% among films), against a bar of 11% and 64% for predicting no change", "least_change_taken_as_resolved": "26%"}, "refractive index": {"bar": "missed, with an error in a change of 4.1% among films, against a bar of 3.5% and 19% for predicting no change", "least_change_taken_as_resolved": "7%"}, "dielectric constant κ": {"bar": "missed, with an error in a change of 37% (45% among films), against a bar of 15% and 90% for predicting no change", "least_change_taken_as_resolved": "57%"}, "mean bond length": {"bar": "missed, with an error in a change of 2.7% among films, against a bar of 2% and 22% for predicting no change", "least_change_taken_as_resolved": "4%"}, "mean coordination number": {"bar": "missed, with an error in a change of 13% (15% among films), against a bar of 10% and 69% for predicting no change", "least_change_taken_as_resolved": "17%"}}}, "atoms_in_the_cell": {"Ga": 3, "In": 33, "O": 60, "Si": 3}, "density_g_per_cm3": 6.59, "youngs_modulus_gpa": 119.274, "mean_coordination": 5.615, "mean_bond_length_angstrom": 2.121, "formation_energy_ev_per_atom": -1.904, "static_dielectric_constant": 14.616, "refractive_index": 2.148, "bulk_modulus_gpa": 110.255, "shear_modulus_gpa": 45.19, "electronic_dielectric_constant": 4.333, "hse06_gap_between_levels_at_gamma_ev": 1.963, "failures": [], "structure_from_the_learned_potential": {"cubic_cell_side_angstrom": 10.872, "positions_angstrom": {"Ga": [[6.555, 3.269, 4.547], [10.166, 6.685, 1.031], [6.88, 7.572, 1.493]], "In": [[6.186, 2.58, 7.429], [8.58, 3.996, 9.499], [0.105, 6.172, 8.714], [9.562, 8.559, 6.473], [4.102, 6.479, 3.58], [0.613, 1.0, 2.114], [6.292, 5.938, 6.591], [8.811, 3.454, 1.869], [0.842, 9.56, 9.675], [6.453, 0.634, 2.953], [4.885, 7.332, 9.364], [3.447, 0.896, 8.885], [6.048, 2.14, 10.616], [3.772, 2.28, 2.513], [2.355, 6.649, 0.42], [3.249, 3.691, 5.27], [9.064, 3.929, 6.324], [0.76, 2.324, 7.662], [1.13, 4.065, 3.003], [8.825, 6.363, 4.058], [1.488, 8.523, 3.63], [9.02, 0.727, 5.484], [3.215, 7.669, 6.716], [3.347, 4.373, 8.747], [5.616, 4.986, 0.817], [9.139, 0.806, 10.141], [3.465, 9.742, 1.124], [0.947, 3.571, 10.78], [6.673, 8.72, 4.859], [9.246, 9.404, 2.237], [6.216, 9.864, 7.801], [8.166, 7.546, 9.562], [3.94, 0.472, 5.239]], "O": [[2.603, 1.875, 4.294], [9.832, 7.923, 8.369], [5.013, 0.725, 7.135], [9.861, 2.79, 0.052], [1.639, 5.219, 9.709], [5.407, 10.158, 4.271], [4.778, 2.758, 8.979], [4.623, 0.481, 1.803], [10.183, 10.743, 0.905], [2.389, 10.757, 10.414], [7.595, 4.805, 4.881], [3.417, 8.258, 10.496], [0.561, 7.675, 10.617], [5.29, 3.996, 5.913], [1.287, 4.709, 4.902], [10.072, 5.627, 5.678], [6.66, 7.604, 8.084], [1.402, 6.314, 7.088], [9.153, 5.491, 2.216], [10.271, 2.234, 6.099], [2.476, 9.688, 5.372], [7.714, 8.092, 3.128], [1.487, 8.998, 7.689], [4.05, 5.555, 10.466], [7.551, 2.242, 5.855], [1.818, 10.268, 2.509], [4.303, 6.042, 7.735], [10.426, 2.618, 2.975], [5.145, 7.235, 5.279], [10.617, 7.858, 2.538], [1.997, 2.473, 9.393], [0.139, 7.706, 5.127], [0.853, 5.344, 1.357], [4.346, 8.968, 7.894], [4.76, 3.137, 0.959], [3.448, 4.463, 3.277], [5.326, 0.116, 9.917], [7.306, 0.554, 0.752], [7.637, 1.975, 9.1], [10.753, 10.289, 5.941], [2.408, 6.92, 4.878], [7.314, 3.834, 0.298], [7.421, 4.479, 7.744], [7.854, 10.001, 6.412], [10.604, 0.306, 8.827], [5.948, 9.137, 0.967], [2.521, 3.426, 7.103], [9.441, 5.839, 10.205], [8.42, 10.777, 3.623], [7.993, 7.363, 5.723], [7.526, 9.75, 9.622], [7.281, 2.63, 2.928], [5.822, 6.286, 2.396], [2.995, 7.735, 2.275], [1.857, 2.603, 1.561], [10.274, 4.043, 8.2], [6.525, 6.705, 10.68], [2.083, 0.66, 7.13], [8.64, 8.013, 0.729], [5.198, 1.984, 4.17]], "Si": [[6.483, 10.244, 10.803], [0.823, 6.182, 5.559], [1.405, 10.156, 6.557]]}}, "structure_relaxed_by_dft": {"cubic_cell_side_angstrom": 10.831, "positions_angstrom": {"Ga": [[6.518, 3.276, 4.524], [10.148, 6.643, 1.022], [6.879, 7.528, 1.505]], "In": [[6.159, 2.575, 7.396], [8.541, 3.972, 9.466], [0.108, 6.147, 8.665], [9.52, 8.536, 6.46], [4.083, 6.448, 3.576], [0.591, 0.986, 2.096], [6.28, 5.93, 6.568], [8.759, 3.435, 1.868], [0.799, 9.528, 9.65], [6.419, 0.634, 2.944], [4.881, 7.301, 9.33], [3.438, 0.874, 8.851], [6.01, 2.133, 10.588], [3.73, 2.259, 2.505], [2.354, 6.617, 0.419], [3.217, 3.683, 5.244], [9.039, 3.909, 6.303], [0.753, 2.285, 7.637], [1.103, 4.031, 2.983], [8.838, 6.363, 4.059], [1.483, 8.488, 3.615], [8.995, 0.738, 5.425], [3.217, 7.651, 6.685], [3.338, 4.357, 8.708], [5.59, 4.965, 0.838], [9.093, 0.798, 10.077], [3.446, 9.701, 1.109], [0.929, 3.544, 10.712], [6.645, 8.694, 4.84], [9.233, 9.374, 2.207], [6.202, 9.841, 7.772], [8.144, 7.516, 9.535], [3.904, 0.48, 5.236]], "O": [[2.542, 1.864, 4.273], [9.81, 7.928, 8.36], [4.996, 0.731, 7.108], [9.808, 2.759, 0.061], [1.636, 5.197, 9.665], [5.376, 10.129, 4.261], [4.767, 2.757, 8.95], [4.602, 0.475, 1.788], [10.175, 10.67, 0.833], [2.368, 10.709, 10.373], [7.597, 4.794, 4.841], [3.422, 8.22, 10.456], [0.564, 7.639, 10.584], [5.268, 4.013, 5.882], [1.235, 4.685, 4.873], [10.028, 5.639, 5.759], [6.649, 7.593, 8.057], [1.429, 6.298, 7.074], [9.123, 5.464, 2.22], [10.248, 2.226, 6.055], [2.476, 9.622, 5.342], [7.708, 8.079, 3.131], [1.472, 8.963, 7.667], [4.039, 5.53, 10.434], [7.521, 2.235, 5.824], [1.798, 10.227, 2.499], [4.3, 6.021, 7.699], [10.355, 2.581, 2.973], [5.113, 7.229, 5.267], [10.583, 7.816, 2.538], [2.006, 2.443, 9.355], [0.127, 7.675, 5.102], [0.85, 5.321, 1.35], [4.329, 8.959, 7.863], [4.724, 3.125, 0.97], [3.419, 4.446, 3.253], [5.305, 0.104, 9.883], [7.288, 0.557, 0.765], [7.596, 1.957, 9.054], [10.715, 10.247, 5.882], [2.392, 6.872, 4.861], [7.278, 3.82, 0.3], [7.397, 4.47, 7.718], [7.824, 9.985, 6.376], [10.572, 0.341, 8.754], [5.935, 9.093, 0.981], [2.495, 3.419, 7.07], [9.408, 5.805, 10.157], [8.405, 10.758, 3.574], [7.952, 7.335, 5.715], [7.521, 9.728, 9.593], [7.214, 2.623, 2.901], [5.818, 6.25, 2.426], [2.995, 7.711, 2.266], [1.827, 2.583, 1.54], [10.247, 3.997, 8.191], [6.509, 6.666, 10.651], [2.103, 0.651, 7.069], [8.627, 7.981, 0.723], [5.142, 1.984, 4.175]], "Si": [[6.466, 10.202, 10.775], [0.825, 6.159, 5.552], [1.399, 10.106, 6.521]]}}, "run_times": ["r²SCAN response to a field in our DFT code, 4 runs (99 atoms): 26 to 31 s each on one H100."]}